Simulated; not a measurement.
{"property": "capture of carriers at a defect's level", "host": "wurtzite GaN", "formula": "GaN", "space_group": "P6_3mc", "defect": "a vacancy of Ga next to a vacancy of N", "symbol": "v_Ga–v_N", "level": "(+2/+1)", "series": ["Capture at the levels of v_Ga–v_N in wurtzite GaN", "Capture at the (+2/+1) level of v_Ga in wurtzite GaN, alone and with a neighbouring defect", "Capture at the (+2/+1) level of v_N in wurtzite GaN, alone and with a neighbouring defect"], "method": "Every value is calculated by DFT, and not measured, in our plane-wave PAW DFT code. Each is under its method's name: the screened hybrid HSE06; DD-r²SCAN, which is r²SCAN with a share of 1/ε∞ = 0.184 of unscreened exact exchange; the middle-range hybrid HISS; or plain r²SCAN, whose gap is too narrow. The cell has 156 sites, on r²SCAN's lattice, with one mean-value k-point and smooth cutoffs centred on 480 eV (HSE06 and HISS) and 510 eV (DD-r²SCAN and r²SCAN). Each charge's start came from a search of many sites, shapes and spins in r²SCAN and HSE06, on an earlier build. HSE06 relaxed those starts. To find two states that a downhill path joins, one charge's structure is then given the other charge and relaxed. Each method relaxed both states at those spins, and followed each along the line through the minima, with closed shells kept unpolarised. Lower electronic states were searched for at both minima's structures, and not at the other points. The points take a looser SCF tolerance than the default, which moved a test's energy by under 0.2 meV. Where the carrier leaves its orbital on the defect, the difference of the two curves is extended as a straight line. Levels have Kumagai and Oba's correction (Phys. Rev. B 89, 195205), and count from that method's own band edges. The ions beyond the cell are added, as a second vibration that a point charge displaces, to the relaxation energies, Huang–Rhys factors, light, barriers and cross-sections. Cross-sections follow Alkauskas, Yan and Van de Walle (Phys. Rev. B 90, 075202), on each method's anharmonic curves. All take HSE06's electron–phonon coupling with the bands within 26 meV of the edge, uncorrected for the cell's charge, and a point charge's Sommerfeld factor at HSE06's harmonic mean mass. That analysis is by our own code. There is no spin–orbit coupling, dispersion term, vibrational entropy or narrowing of the gap by vibrations.", "lab_check": {"result": "This kind missed most of the marks that were set before it was compared with measurements. Only its levels passed. The figures are HSE06's, mostly for Si, Ge and GaN, and no gate oxide or silicon nitride was checked.", "levels": "Passed in HSE06 and DD-r²SCAN, and missed in the other two. 55 of 57 were found, and missed by 0.13 eV on average (10% of the gap), and by up to 0.67. DD-r²SCAN's missed by 0.13, HISS's by 0.18 and r²SCAN's by 0.28. Differences within a host missed by 0.14 eV, which is 90% of their mean size, though those over 0.2 eV had the right sign in 93% of pairs. The only three in oxides (Ga₂O₃ and ZnO) were all about 0.4 eV too shallow (34 to 71% of their depth). HSE06's gaps of GaN and AlN are 8% too narrow, and the other hybrids' 5 to 16% too wide. Oxides' gaps may be further off.", "relaxation_energies": "Missed. 20 were too large by 0.17 eV on average (53% of the measured mean), as an offset and not a factor, and the other hybrids' were larger still. In GaN about 0.07 eV of that comes from how the measured ones are defined. Changes within a host were good to 28%, and those over 0.1 eV had the right sign in 96% of pairs. Ten phonon energies were 37% too low, largely as they leave out the ions beyond the cell.", "light": "Missed. All 16 energies were too low, by 0.45 eV on average (17%; DD-r²SCAN's missed by 12% and HISS's by 11%) and by up to 1.3 in ZnO, though changes over 0.2 eV within a host all had the right sign. Ten widths in GaN were within 11% on average, but their order was unreliable.", "cross_sections": "Missed badly. 30 of 44 got a value. The 16 that release under three times their relaxation energy were off by a median factor of 10, and by up to 10⁵. The other 14 were off by a median factor of about 6,000, and by up to 10¹⁰ or more, nearly all too low, as were all 7 at attractive centres.", "barriers": "Missed. The cross-sections' own had a value for only 11, which missed by 0.02 eV on average, or as much as their size. Of the 16 classical barriers on the curves, 8 were under 0.1 eV, and the rest were 0.12 to 2.3 eV. So a high barrier or a small cross-section here doesn't show that the real capture is slow."}, "known_error": "A random sample, of 69 levels of 25 defects, was repeated in HSE06 in a cell about twice as large, at one k-point. In gaps over 2 eV the levels moved by 0.3% of the gap on average, the relaxation energies by 1.5% of their mean and the barriers by 5% of theirs. In narrower gaps those were 1.3%, 7% and 27%, the last mostly in a few cases. Cross-sections typically moved under twofold, but at worst by over 10⁵ (in Ge). By the later, fuller set of those repeats, about one in nine distances between the minima, and one in seven Huang–Rhys factors, moved by 10% or more. Searching 26 crossings in all coordinates changed their barriers by about 20% of their mean, and lowered 5 by over 0.1 eV. In a small cell, VASP's HSE06 repeated 172 sums of the two relaxation energies to 0.3% of their mean in the wider gaps, and to 0.5% in the narrower. In one more it ended in another electronic state, and was 55% higher. A barrier that rests on an extended curve is rough. Searching 61 defects again, with three times the random moves, found a lower state at 7 of their 183 stable charges (4%).", "definitions": "Q is the mass-weighted distance along the straight line from the higher charge's minimum (x = 0) to the lower's (x = 1). A charge's relaxation energy is its energy at the other's structure above its own minimum. Its phonon energy is from the cell's curvature along Q about that minimum, and its Huang–Rhys factor counts the phonons in its relaxation. A barrier on the curves is the least classical energy at which the two states meet, with the carrier at its band's edge. Tunnelling or a crossing off the line can make a real activation energy far lower, and a repulsive centre's field adds to it. Marcus's is (released − λ)²/4λ, for the mean relaxation energy λ, where the two are within twofold. A capture is inverted if it releases more than the final charge's relaxation energy. Light's energies are vertical ones, between the level and that band's edge. They're given where they lie in the gap and both charges keep the carrier on the defect, and don't show that it glows. A width is at half height, for a Gaussian. It takes one vibration along the line for all those in the cell, and so is narrower than they would give wherever soft and stiff ones both take part. A cross-section is for direct capture by many phonons alone, into one final structure, and is the coefficient over √(3kT/m), with the density-of-states mass. It leaves out capture through excited or hydrogen-like states, other vibrations, Auger capture and light, so a real one can be far larger. The carrier is taken to be in its band, though many oxides trap holes by themselves. A host's atom between the sites, with an empty site beside it, has sometimes just swung aside by about 1 Å, with its bonds whole. A small v is a vacancy.", "notes_with_values_in_HSE06_unless_they_name_another_method": ["Some of these results are doubtful; see the notes after them."], "band_gap_eV": {"HSE06": 3.21, "DD-r²SCAN": 3.69, "HISS": 4.06, "r²SCAN": 2.36}, "level_above_valence_band_eV": {"HSE06": 0.8, "DD-r²SCAN": 1.09, "HISS": 1.23, "r²SCAN": 0.35}, "distance_between_the_minima_u½Å": {"HSE06": 1.79, "DD-r²SCAN": 1.82, "HISS": 1.87, "r²SCAN": 1.44}, "longest_move_of_an_atom_Å": {"HSE06": 0.14, "DD-r²SCAN": 0.14, "HISS": 0.13, "r²SCAN": 0.08}, "part_of_each_relaxation_energy_from_ions_beyond_the_cell_eV": 0.14, "states": [{"charge": 2, "net_spin_μB": 2, "structure_in_HSE06": "A 4-fold site of N is empty. A 4-fold site of Ga is empty. The two empty sites are 1.95 Å apart.", "relaxation_energy_eV": {"HSE06": 0.5, "DD-r²SCAN": 0.57, "HISS": 0.71, "r²SCAN": 0.38}, "phonon_energy_meV": {"HSE06": 33, "DD-r²SCAN": 35, "HISS": 37, "r²SCAN": 30}, "Huang_Rhys_factor": {"HSE06": 12.0, "DD-r²SCAN": 14.0, "HISS": 17.0, "r²SCAN": 9.4}}, {"charge": 1, "net_spin_μB": 1, "structure_in_HSE06": "A 4-fold site of N is empty. A 4-fold site of Ga is empty. The two empty sites are 1.95 Å apart.", "relaxation_energy_eV": {"HSE06": 0.56, "DD-r²SCAN": 0.64, "HISS": 0.74, "r²SCAN": 0.37}, "phonon_energy_meV": {"HSE06": 36, "DD-r²SCAN": 37, "HISS": 39, "r²SCAN": 34}, "Huang_Rhys_factor": {"HSE06": 13.0, "DD-r²SCAN": 15.0, "HISS": 17.0, "r²SCAN": 8.2}}], "electron_capture": {"reaction": "v_Ga–v_N(+2) + e⁻ → v_Ga–v_N(+1)", "centre": "attractive", "energy_released_eV": {"HSE06": 2.42, "DD-r²SCAN": 2.6, "HISS": 2.82, "r²SCAN": 2.01}, "barrier_rests_on_an_extended_curve_in": "HSE06, DD-r²SCAN, HISS and r²SCAN", "barrier_on_the_curves_eV": {"HSE06": "1.5 to over 2.5, by where the extension begins"}, "Marcus's_barrier_eV": {"HSE06": 1.67, "DD-r²SCAN": 1.66, "HISS": 1.52, "r²SCAN": 1.82}, "emitted_light_eV": {"HSE06": 1.86, "DD-r²SCAN": 1.96, "HISS": 2.08, "r²SCAN": 1.65}, "its_width_at_0_K_eV": {"DD-r²SCAN": 0.39, "HISS": 0.44, "r²SCAN": 0.31}, "absorbed_light_that_frees_the_carrier_eV": {"HSE06": 2.92, "DD-r²SCAN": 3.17, "HISS": 3.53}, "doubts_on_the_cross_section": "An attractive centre often captures much faster through its hydrogen-like states.", "direct_multiphonon_cross_section_at_300_K_cm²": {"DD-r²SCAN": "under 1e-24", "HISS": "under 1e-24", "r²SCAN": "under 1e-24"}, "in_HSE06": {"coupling_eV_per_u½Å": 0.0006, "coupling_taken_at": "v_Ga–v_N(+1)", "Sommerfeld_factor_at_300_K": 15.0}}, "hole_capture": {"reaction": "v_Ga–v_N(+1) + h⁺ → v_Ga–v_N(+2)", "centre": "repulsive", "energy_released_eV": {"HSE06": 0.8, "DD-r²SCAN": 1.09, "HISS": 1.23, "r²SCAN": 0.35}, "barrier_rests_on_an_extended_curve_in": "HISS", "barrier_on_the_curves_eV": {"HSE06": 0.08, "r²SCAN": 0.0}, "Marcus's_barrier_eV": {"HSE06": 0.03, "DD-r²SCAN": 0.1, "HISS": 0.09, "r²SCAN": 0.0}, "emitted_light_eV": {"HSE06": 0.29, "DD-r²SCAN": 0.53, "HISS": 0.53}, "its_width_at_0_K_eV": {"DD-r²SCAN": 0.34, "HISS": 0.42}, "absorbed_light_that_frees_the_carrier_eV": {"HSE06": 1.36, "DD-r²SCAN": 1.73, "HISS": 1.98, "r²SCAN": 0.72}, "direct_multiphonon_cross_section_at_300_K_cm²": {"HSE06": 2.9e-18, "DD-r²SCAN": 1.7e-19, "HISS": 1.3e-18}, "its_range_among_the_hybrids_in_decades": 1.2, "in_HSE06": {"coupling_eV_per_u½Å": 0.065, "coupling_taken_at": "v_Ga–v_N(+1)", "Sommerfeld_factor_at_300_K": 0.0056, "coefficient_at_300_K_cm³_per_s": 2.9e-11, "cross_section_cm²": {"150 K": 3.9e-19, "450 K": 8.7e-18}, "its_activation_energy_near_300_K_eV": 0.07}}, "agreement_between_methods": {"the_level_lies": {"in the gap's lower half": "HSE06, DD-r²SCAN, HISS and r²SCAN"}, "the_lower_barrier_on_the_curves_is": {"the hole's": "DD-r²SCAN, HISS and r²SCAN"}, "the_electron's_capture_is": {"inverted": "HSE06, DD-r²SCAN, HISS and r²SCAN"}, "the_hole's_capture_is": {"inverted": "HSE06, DD-r²SCAN and HISS", "not inverted": "r²SCAN"}, "range_of_λ_among_the_hybrids_as_percent_of_its_mean": 31}, "atoms_in_HSE06": {"orbital_that_takes_the_carrier": "By Löwdin's projections at x = 0.5 and one k-point, which can make like atoms differ, it has 59% on N3 (mostly p) and 15% on N1 (mostly p), and 4% on the half of the atoms that is furthest from the defect.", "bonds_and_near_distances_that_change_most_Å_from_+2_to_+1": ["N2–N3 3.578 → 3.474", "Ga6–N3 1.932 → 1.853", "Ga4–N3 1.921 → 1.858", "Ga5–N3 1.930 → 1.867", "N2–N1 3.390 → 3.448", "N5–Ga6 1.939 → 1.983", "N3–N1 3.397 → 3.360", "Ga5–N6 1.953 → 1.988", "Ga4–N4 1.949 → 1.983"], "shortest_distances_between_a_vacancy's_neighbours_Å": ["N–N 3.40 → 3.36 (3.18 in the perfect crystal)", "N–N 3.39 → 3.45 (3.18 in the perfect crystal)", "N–N 3.58 → 3.47 (3.18 in the perfect crystal)", "Ga–Ga 3.84 → 3.84 (3.18 in the perfect crystal)", "Ga–Ga 3.91 → 3.89 (3.18 in the perfect crystal)", "Ga–Ga 3.91 → 3.91 (3.18 in the perfect crystal)"], "columns": "atom | place at x = 0, in Å from the defect's middle | move to x = 1, in Å | moments at x = 0 and 1, in μB | Bader charges likewise", "nearest_atoms": ["N1 | -0.79 -0.46 2.29 | 0.02 -0.01 0.06 | 0.13 0.03 | -1.60 -1.65", "N2 | -0.80 -2.52 -0.40 | 0.00 -0.01 -0.01 | 0.73 0.75 | -1.23 -1.22", "N3 | -2.59 0.57 -0.40 | 0.12 -0.07 0.03 | 0.73 0.03 | -1.23 -1.65", "Ga1 | 0.79 2.67 0.46 | -0.02 -0.01 0.00 | 0.00 0.00 | 1.59 1.59", "Ga2 | 2.71 -0.66 0.46 | 0.00 0.00 0.01 | 0.00 0.00 | 1.59 1.59", "Ga3 | 0.79 0.46 -2.75 | -0.02 -0.01 0.01 | 0.00 0.00 | 1.62 1.61", "N4 | -0.81 3.22 -0.33 | -0.01 0.01 0.00 | 0.00 0.00 | -1.66 -1.66", "N5 | -0.82 -0.47 -2.92 | -0.01 0.00 -0.02 | 0.01 0.01 | -1.66 -1.66", "Ga4 | -2.39 2.33 0.36 | -0.01 -0.10 -0.04 | 0.03 0.00 | 1.71 1.70", "Ga5 | -4.01 -0.49 0.35 | 0.09 0.06 -0.04 | 0.02 0.00 | 1.70 1.69", "Ga6 | -2.40 0.47 -2.32 | -0.01 0.01 0.09 | 0.03 0.00 | 1.71 1.69", "N6 | -5.58 0.46 -0.32 | -0.01 0.00 0.00 | 0.03 0.00 | -1.67 -1.68"]}, "curves_in_HSE06": {"columns": "x | Q in u½Å | the cell's energy in eV above its own minimum, of v_Ga–v_N(+2) | of v_Ga–v_N(+1). Brackets mark a point that the curve leaves out, as one charge's electrons are changing their state there or before it, and a dash one that wasn't obtained.", "points": ["-2.46 | -4.39 | 2.588 | –", "-1.79 | -3.20 | 1.393 | –", "-1.17 | -2.09 | 0.600 | (1.163)", "-0.58 | -1.04 | 0.147 | (0.666)", "0.00 | 0.00 | 0.000 | (0.416)", "0.25 | 0.45 | 0.026 | 0.258", "0.50 | 0.89 | 0.101 | 0.119", "0.75 | 1.34 | 0.217 | 0.030", "1.00 | 1.79 | 0.360 | 0.000", "1.54 | 2.75 | 0.731 | 0.146", "2.09 | 3.74 | (1.300) | 0.604", "2.66 | 4.76 | (2.172) | 1.401", "3.26 | 5.82 | – | 2.598"]}, "host_crystal": {"primitive_cell_Å": ["3.1839 0.0000 0.0000", "-1.5920 2.7574 0.0000", "0.0000 0.0000 5.1846"], "supercell_matrix": [[3, -1, 1], [-2, -3, 2], [1, -2, -2]], "nearest_image_Å": 12.6, "means_over_directions_in_r²SCAN": {"optical_permittivity": 5.43, "static_permittivity": 9.95, "mean_longitudinal_optical_phonon_meV": 91}, "masses_of_one_band_and_valley_in_HSE06": {"electron": {"density_of_states": 0.2, "harmonic_mean": 0.2}, "hole": {"density_of_states": 1.4, "harmonic_mean": 0.51}}}, "notes_on_the_results": {"notes_with_values_in_HSE06_unless_they_name_another_method": ["In HSE06 the range of the electron's barrier includes an extension from a point at which two orbitals seem to mix, which tends to be too high.", "In HSE06 and DD-r²SCAN the carrier moves to other atoms on the way to the valence band, and the curves follow it. Its first orbital might give a lower barrier.", "In HSE06 the carrier changes its orbital on the defect between the minima. The curves keep to one orbital, so barriers beyond that change are less sure."]}, "run_times": ["HSE06 relaxation and search for lower electronic states in our DFT code, 3 runs (154 atoms): 23 to 32 s each on one H200.", "HSE06 in our DFT code: both charges' relaxations, the points of both curves, and the searches for lower electronic states (154 atoms): 188 s on one H200.", "HSE06 relaxation of the perfect supercell, and band edges in the primitive cell, in our DFT code (156 atoms): 19 s on one H200.", "HSE06 electron–phonon couplings with the band edges in our DFT code (154 atoms): 132 s on one H200.", "DD-r²SCAN in our DFT code: both charges' relaxations, the points of both curves, and the searches for lower electronic states (154 atoms): 234 s on one H200.", "DD-r²SCAN relaxation of the perfect supercell, and band edges in the primitive cell, in our DFT code (156 atoms): 17 s on one H200.", "HISS in our DFT code: both charges' relaxations, the points of both curves, and the searches for lower electronic states (154 atoms): 219 s on one H200.", "HISS relaxation of the perfect supercell, and band edges in the primitive cell, in our DFT code (156 atoms): 28 s on one H200.", "r²SCAN in our DFT code: both charges' relaxations, the points of both curves, and the searches for lower electronic states (154 atoms): 618 s on 32 vCPUs (AMD EPYC).", "r²SCAN relaxation of the perfect supercell, and band edges in the primitive cell, in our DFT code (156 atoms): 12 s on one H200."]}